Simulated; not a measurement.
{"formula": "BaB2Se6", "space_group": "Cmce", "property": "point defect", "of": {"defect": "B vacancy"}, "method": {"name": "r²SCAN supercell at one k-point, searched from several starting structures in PBEsol, corrected for its size, and set against HSE06's band edges", "program": "VASP 6.6.1, with our DFT code for the band edges and the permittivity, and pydefect 0.10.1 for the correction", "known_error": "This sort of defect wasn't checked systematically, but donors' levels deeper than 0.1 eV were 0.4 eV from measured ones on average, and anion vacancies' 0.6 eV, and localised holes were up to 0.8 eV too deep; formation energies were 0.5 eV off for Schottky and Frenkel pairs, nearly all in halides, and a like calculation of neutral oxygen vacancies was 0.8 eV off."}, "notes": ["The remaining notes are on the crystal's structure and ground state.", "The gap in r²SCAN is typically 20 to 30% too narrow, by our tests."], "caution": "Some of these results are doubtful; see the notes after them.", "structure": {"cell": {"a": 11.398, "b": 7.715, "c": 10.515}, "sites": [["Ba", "4a", 0, 0, 0], ["B", "8d", 0.3867, 0, 0], ["Se", "8f", 0, 0.0993, 0.3634], ["Se", "16g", 0.208, 0.1853, 0.5921]], "relaxed_in": "r²SCAN", "starting_structure": "a measured one from the Crystallography Open Database"}, "values": {"host_band_gap_eV": 2.71, "stable_charges": [1, 0, -1], "further_charges_may_be_stable": true, "transition_levels": [{"charges": "+1/0", "above_valence_band_eV": null, "below_conduction_band_eV": null}, {"charges": "0/-1", "above_valence_band_eV": 0.78, "below_conduction_band_eV": 1.93, "kind": "hole localised at the defect"}], "formation_energy_with_fermi_level_at_valence_band_top_eV": {"+3": 1.67, "+1": 1.08, "0": 1.61, "-1": 2.4}, "formation_energy_with_fermi_level_in_mid_gap_eV": 1.04, "growth_for_these_energies": {"favours_the_defect": "most", "chemical_potentials_from_elements_at_0_K_eV": {"B": -0.42}, "in_equilibrium_with": ["solid Ba₂B₄Se₁₃ from the Materials Project", "solid BaB₂Se₄ (structure by analogy)", "solid Ba₇B₄Se₁₃ from the Materials Project"]}, "opposite_growth": {"chemical_potentials_from_elements_at_0_K_eV": {"B": -0.37}, "in_equilibrium_with": ["solid Ba₂B₄Se₁₃ from the Materials Project", "solid BaB₂Se₄ (structure by analogy)", "solid BSe from our own calculations"], "adds_to_formation_energy_eV": 0.05}, "unpaired_electrons": {"+1": 0, "0": 1, "-1": 0}}, "ground_state": {"method": "r²SCAN", "program": "our DFT code", "energy_above_hull_meV_per_atom": 4, "magnetic_order": "none"}, "notes_on_the_results": {"notes": ["Charges from +3 to −3 were calculated, in a supercell of 54 atoms whose images lie 10.5 Å apart. There, at one mean-value k-point, away from Γ, VASP relaxed 23 defect structures with PBEsol, and then, with r²SCAN, the best at each charge that the defect held. A relaxation stops, often at its first step in the second functional, once it is predicted to gain under 4 meV more in the first or 8 meV in the second, and that gain is counted. One that runs out of steps may have up to 50 meV left. The size correction (after Kumagai and Oba) uses a static permittivity taken as 10.9 to 18.0 by axis. In our DFT code's perturbation theory with r²SCAN a polar vibration is too near zero in frequency to fix the permittivity, and that vibration is taken as real and very soft.", "Aligned by the mean electrostatic potential, HSE06's valence-band top lies 0.33 eV below r²SCAN's, and its conduction-band bottom 0.34 eV above r²SCAN's, whose gap is 2.03 eV with the supercell's settings. Unless it is said below, a deep level stays put while those edges move, so its depth changes by that edge's shift.", "The level (+1/0) isn't settled, since if the localised hole comes out too deep, it comes out too near the valence band. The crossing (+1/−1) doesn't depend on that, and lies 0.66 eV above the valence-band top. At the level (0/−1) the hole is localised on a single Se (one with 1 B and 2 Ba neighbours). Its energy is taken from the orbital that it empties, in the distorted cell with that orbital filled, since r²SCAN would spread it out, and moves with the valence-band top from r²SCAN to HSE06.", "At a charge of +1, its 4 nearest Se (at first 2.04 to 2.08 Å away) move by up to 0.3 Å outwards and 0.3 Å inwards. At a charge of −1, one Se atom nearby moves 1.0 Å towards the site, and then has 2 Se at 2.36 to 2.50 Å, while one other Se atom moves 0.5 Å towards the site. At a charge of −3, its 4 nearest Se (at first 2.04 to 2.08 Å away) move by up to 0.5 Å outwards and 0.2 Å inwards. At a charge of 0 the defect has the localised hole. 52% of its orbital is on one Se, with 26% in all on two more Se nearby. The first Se's bond to B, of 2.00 Å, hardly changes, and its 2 bonds to Ba, of 3.34 Å, lengthen by between 0.15 and 0.29 Å. Another bond of 2.50 Å, between two Se, shortens by 0.19 Å.", "These energies put the crystal 4 meV per atom above its competing phases of other formulas, which is within the functional's error, so it is taken as level with them, which narrows the chemical potentials' range or fixes them.", "The following capture's numbers are only for information, and aren't settled, since the energy of one of its two charges isn't. At a charge of −3 the defect can capture a hole from the valence-band top, which frees 1.89 eV. The atoms then move, by 16.2 amu^½ Å in mass-weighted distance, and give 0.48 eV to phonons, so the emission peaks at 1.41 eV. Of that relaxation, 0.30 eV is the correction for the cell's size, mostly for the ions' polarisation beyond it. The motion and its forces are only those within the cell. By the forces that set off that motion, the phonons' mean energy is 25 meV, and so the Huang–Rhys factor is 19. That makes the band 0.26 eV wide at half its height in the cold, and 0.38 eV at 300 K. The two states' parabolas cross 1.0 eV up, which is the classical barrier to capture without light. Any error in HSE06's gap passes into these energies. This capture is at the level (−2/−3), 1.89 eV above the valence-band top and 0.82 eV below the conduction-band bottom. That isn't among the levels above, since the state at a charge of −2 misses being stable by 0.01 eV where it comes nearest. In that state, with one unpaired electron and 85% of the atoms' spin on two Se, its 4 nearest Se (at first 2.04 to 2.08 Å away) move by up to 0.3 Å outwards and 0.5 Å inwards.", "At a charge of −3, but for the move of the conduction-band bottom to HSE06's, electrons are bound hardly more deeply than in the perfect crystal, if at all, and may lie on the host. So that charge isn't counted. Two or more of the vacancy's holes can bond the anions around it in many ways, and the search began from few of those. In our tests on cations' vacancies a wider one lowered some states by over 1 eV, and changed the stable charges of 25 of 38, mostly by adding a positive one low in the gap. So at the charges that hold that many holes the energy may be too high, and a stable charge or a level may be missing or wrong. Whether the perfect crystal traps a hole as deeply isn't known. Whether a charge more negative than −1 is stable isn't known, since that turns on an energy that this method can't give.", "These numbers aren't settled, and are only for information. With the Fermi level at the valence-band top, the formation energy came out at 1.11 eV at a charge of +2, 4.30 eV at −2 and 6.19 eV at −3. Counted from the valence-band top, the runs put the level (+1/0) at 0.53 eV and the level (−1/−3) at 1.90 eV.", "With the Fermi level less than 0.32 eV below the conduction-band bottom its energy is below zero, so it would form until it had pushed the Fermi level back.", "At a charge of +3, where it isn't stable, the last carriers may be the band's own, which only so small a cell holds near the defect. The charge 0 is stable by only 0.12 eV, which is within this method's error, so it may not be stable at all. Only the nearest neighbours are listed, so longer bonds may be left out. HSE06 often makes so wide a gap too narrow, by a few tenths of an eV or, in the widest, by over 2 eV, so levels may lie further from one edge or both than is given, and one just inside the true gap may be missed. The edges' error also passes into the formation energies of charged states, and of those with a shallow or localised carrier."]}, "run_times": {"this_property": ["Our DFT code, r²SCAN single point, 2 runs (18 atoms): 11 s (24 k-points) and 25 s (96 k-points) on 4 vCPUs (AMD EPYC).", "Our DFT code, HSE06 single point with band energies (18 atoms, 24 k-points, bands at 3 k-points): 4.5 min on 16 vCPUs (AMD EPYC).", "Our DFT code, r²SCAN single point with band energies (18 atoms, 63 k-points, bands at 4 k-points): 19 s on 4 vCPUs (AMD EPYC).", "Our DFT code, r²SCAN DFPT Γ-point phonons, permittivity and Born charges with their ground state (18 atoms, 32 k-points, further k-points of its own for the field's response): 1.8 min on 16 vCPUs (AMD EPYC).", "Our DFT code, r²SCAN DFPT Γ-point phonons with their ground state (18 atoms, 144 k-points): 2.5 min on 16 vCPUs (AMD EPYC).", "pydefect, finite-size charge corrections, 44 runs: 2 to 3 s each on 4 vCPUs (Intel Xeon), summing to 95 s.", "Its runs, timed or not, include those on the perfect crystal, and any on an element, but not those behind its hull of competing phases."]}}